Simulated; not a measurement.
{"step": "BF3* → BF2* + F*", "face": "Ir(211)", "about": "Part of a network of reactions for the thermal atomic layer deposition of Ir on itself. The slab was cut from the crystal at rev-vdW-DF2's lattice (a = 3.859 Å), and is 8.5 Å thick, with its lowest 50% of atoms held. It has (111) terraces three atoms wide, between (100) steps. In rev-vdW-DF2's tests of this slab with Cl, CO and an adatom, a finer k-mesh than the energies' moved an energy of adsorption by up to 0.008 eV (0.4%), a wider cell (where the site was the same) by 0.009 eV (0.5%), and more held layers by 0.02 eV (1.2%), where the percentages are of those energies' mean size.", "method": "Plane-wave PAW DFT in our DFT code. rev-vdW-DF2 made the structures and vibrations, from starts that learned potentials proposed, and r²SCAN+rVV10, optB88-vdW and RPBE are single points on those structures. optB88-vdW is close kin to rev-vdW-DF2, so their agreement shows little, and RPBE has no dispersion, so it binds large fragments too weakly. A star marks what is adsorbed. Each fragment is alone in its cell on a clean face, where a film that grows is crowded and rough. Energies are electronic, with no zero-point energy unless they say so. The slab is Ir72, with its lowest 36 atoms held, in a cell of 1.09 nm² by 25 Å, with a dipole correction. Its k-mesh is 2×2 shifted for structures and 3×3 shifted for energies, which are extrapolated from a Gaussian smearing of 0.2 eV. Each energy had a search for lower electronic states. rev-vdW-DF2's also tested for a magnet, and the other methods have spin only where it found one. Wavenumbers are with the slab held still, so by the reduced mass the stretch of a bond to one of its atoms is too low, by up to about half where that atom is much the lighter. Reactants and products are each at their lowest found, and apart, from runs that aren't among those timed here. Free molecules and solids were relaxed in rev-vdW-DF2 too, in cells and meshes of their own, and each method has one cutoff for them and the slab. Atoms count as bonded within 1.22 times the sum of their covalent radii plus 0.1 Å, and hollows of different stacking aren't told apart.", "search": "The learned potential PET-MAD began 18 scans and 40 guesses with the bonds half made, and refined the lowest, which it also tried at 24 other places. Another learned potential climbed from 32 copies of the lowest tops. DFT tried 2 of the lowest paths, and a lower one may exist. Moves between sites and conformers are taken to be faster than the step. One calculator jumped between all these structures, which is the likely cause of any warning on its trajectory's energy.", "known_errors": ["Against 15 barriers of small molecules on Ru, Rh, Ir and NiAl, derived from measurements (three are those of functionals that match molecular beams, one of them RPBE), the mean absolute error was 0.41 eV (46% of the mean size) in rev-vdW-DF2, 0.50 (55%) in r²SCAN+rVV10, 0.35 (39%) in optB88-vdW and 0.16 (18%) in RPBE. On average rev-vdW-DF2 put the 7 from the gas 0.56 eV (77%) too low, the 5 splittings on the surface 0.29 eV (31%) too low and the 3 recombinations 0.28 eV (22%) too high. In rev-vdW-DF2, 29 differences between them of over 0.2 eV (0.87 on average) were 58% off, and 86% had the right sign. So rev-vdW-DF2 missed our pass mark (0.2 eV and 25%, with differences under 50% off and 85% right in sign). RPBE met it. Trends between faces are barely tested. No measured case had a halogen, a precursor or a large ligand, or was on Mo or a silicide.", "A random 162 steps were searched again on PET-MAD alone, about three times as hard and from another seed. In rev-vdW-DF2 its top was over 0.1 eV lower (about 14% of a typical barrier) in 24, and that much higher in 11. Only 10 of the lower ones were converged saddles that lead to the products, and those were at most 0.5 eV lower.", "As a test of the program alone, VASP made r²SCAN+rVV10 single points on the same structures for 1099 steps of smaller fragments without spin. Its barriers differed from our DFT code's by a mean 0.004 eV (0.6% of their mean size), and by at most 0.03."], "outcome": "The top is a saddle that was converged on DFT's forces, with a negative curvature along its mode. DFT relaxations from its two sides gave the structures before and after it. Those could stop at 0.05 eV/Å, so either may be a shelf and no true minimum.", "top_above_the_reactants_eV": {"rev-vdW-DF2": 0.35, "r²SCAN+rVV10": 0.29, "optB88-vdW": 0.39, "RPBE": 0.52, "range": "0.23 eV, 59% of their mean size (0.10 eV without RPBE)"}, "top_above_the_free_molecule_eV": {"rev-vdW-DF2": 0.12, "r²SCAN+rVV10": -0.08, "optB88-vdW": 0.08, "RPBE": 0.63, "range": "0.71 eV, 312% of their mean size (0.20 eV without RPBE)", "signs": "differ"}, "reaction_energy_eV": {"rev-vdW-DF2": 0.08, "r²SCAN+rVV10": -0.06, "optB88-vdW": 0.13, "RPBE": 0.24, "range": "0.30 eV, 235% of their mean size (0.19 eV without RPBE)", "signs": "differ"}, "rates": {"about": "By transition-state theory, at kT/h over the highest in free energy of the top and the two sides, with no tunnelling, diffusion or count of equivalent paths. Where two fragments meet, a constant is per site, and is to be multiplied by both coverages. The adsorbate's atoms vibrate harmonically on a rigid slab, with imaginary modes and those under 50 cm⁻¹ raised to that, which understates the entropy of what is loosely bound.", "°C": [200, 300, 400], "forward": {"rev-vdW-DF2_zero_point_change_to_the_top_eV": -0.06, "rev-vdW-DF2_prefactor_over_the_top_at_300_°C_per_s": "2.4e+11", "log10_rate_constant_per_s": {"rev-vdW-DF2": [8.2, 8.8, 9.2], "r²SCAN+rVV10": [8.9, 9.3, 9.7], "optB88-vdW": [7.8, 8.4, 8.9], "RPBE": [6.4, 7.3, 8.0], "range": [2.5, 2.0, 1.7], "range_without_RPBE": [1.1, 0.9, 0.8]}}, "backward": {"rev-vdW-DF2_zero_point_change_to_the_top_eV": 0.0, "rev-vdW-DF2_prefactor_over_the_top_at_300_°C_per_s": "1.8e+12", "log10_rate_constant_per_s": {"rev-vdW-DF2": [9.3, 9.8, 10.2], "r²SCAN+rVV10": [8.6, 9.2, 9.7], "optB88-vdW": [9.4, 9.9, 10.3], "RPBE": [9.3, 9.8, 10.2], "range": [0.8, 0.7, 0.6], "range_without_RPBE": [0.8, 0.7, 0.6]}}, "from_the_gas": {"about": "Of an ideal gas that is trapped at every collision, and then either leaves or takes this step, on 15 sites a nm².", "collisions_per_site_and_s_at_10_Pa": [9800.0, 8900.0, 8200.0], "log10_chance_per_collision": {"rev-vdW-DF2": [-4.3, -4.0, -3.7], "r²SCAN+rVV10": [-2.2, -2.2, -2.2], "optB88-vdW": [-3.9, -3.7, -3.4], "RPBE": [-9.8, -8.5, -7.6], "range": [7.6, 6.3, 5.4], "range_without_RPBE": [2.1, 1.8, 1.5]}}}, "in_rev-vdW-DF2": {"apart": {"BF3*": "no bond to the slab", "F*": "F to 2 Ir", "BF2*": "B to 1 Ir"}, "along_the_path": {"before": {"eV_against_the_top_on_the_structures_mesh": -0.28, "parting_F1–B2_Å": 1.44, "bonded": "F to 1 Ir; B to 1 Ir"}, "top": {"eV_against_the_top_on_the_structures_mesh": 0.0, "parting_F1–B2_Å": 2.02, "bonded": "F to 1 Ir; B to 1 Ir"}, "after": {"eV_against_the_top_on_the_structures_mesh": -0.13, "parting_F1–B2_Å": 3.0, "bonded": "F to 1 Ir; B to 1 Ir"}}, "at_the_top": {"bonds_to_the_slab_Å": {"F1–Ir(s)": [2.0], "B2–Ir(s)": [2.14]}, "own_bonds_Å": {"B2–F3": 1.33, "B2–F4": 1.34}, "bader_charge_e": -0.39, "bader_charges_e": {"F1": -0.6, "B2": 1.86, "F3": -0.83, "F4": -0.82}, "work_function_eV": {"clean": 5.53, "with_it": 6.21}, "d_band_centre_of_the_bonded_atoms_when_clean_eV": -1.9, "largest_move_of_a_slab_atom_Å": 0.06, "wavenumbers_cm-1": "252i 40 57 78 163 214 243 338 495 566 1059 1288", "structure_Å": "F1 0.00 0.00 1.96; B2 1.69 -1.09 1.94; F3 2.54 -0.08 2.15; F4 1.37 -1.90 2.96; Ir(s) -0.56 -0.24 0.05; Ir(s) 1.51 -2.01 0.02"}}, "notes": ["In RPBE the reactant lies above the free molecule at this structure, so that method's rates here mean little.", "No barrier was sought between the gas and its adsorbed state."], "run_times": ["a search for a fragment's poses with the learned potential PET-MAD (76 atoms): 358 s on 16 vCPUs (AMD EPYC).", "a search for a step's saddles with the learned potential PET-MAD (76 atoms): 694 s on 16 vCPUs (AMD EPYC).", "rev-vdW-DF2 search for a saddle and its ends in our DFT code, with the learned potential PET-MAD choosing the steps (76 atoms): 807 s on 16 vCPUs (Intel Xeon).", "rev-vdW-DF2 relaxation of a slab in our DFT code (72 atoms): 37 s on 16 vCPUs (AMD EPYC).", "rev-vdW-DF2 single point on a slab in our DFT code, with a search for lower electronic states, 3 runs (72 to 76 atoms): 23 to 1,144 s each on 16 vCPUs (AMD EPYC, Intel Xeon).", "r²SCAN+rVV10 single point on a slab in our DFT code, with a search for lower electronic states, 2 runs (72 to 76 atoms): 120 to 148 s each on 16 vCPUs (AMD EPYC).", "optB88-vdW single point on a slab in our DFT code, with a search for lower electronic states, 2 runs (72 to 76 atoms): 48 to 70 s each on 16 vCPUs (AMD EPYC).", "RPBE single point on a slab in our DFT code, with a search for lower electronic states, 2 runs (72 to 76 atoms): 37 to 48 s each on 16 vCPUs (AMD EPYC).", "searches for saddles and their ends with a learned potential, and not DFT (76 atoms): 35 s on one shared H100.", "rev-vdW-DF2 force constants of an adsorbate by finite differences in our DFT code (76 atoms): 457 s on 16 vCPUs (AMD EPYC)."]}